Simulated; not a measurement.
{"formula": "Ca5Ga6O14", "space_group": "Cmc2_1", "property": "effective masses", "method": {"name": "r²SCAN without spin–orbit coupling or phonons, as the bare bands' conductivity masses, averaged over each edge's carriers at 300 K", "program": "The DFT code and BoltzTraP2 26.3.1"}, "notes": ["A carrier's mass is the harmonic mean over directions.", "The distance to the next band is the least at one k-point, among the states within 0.1 eV of the edge.", "The remaining notes are on the crystal's structure and ground state.", "The gap in r²SCAN is typically 20 to 30% too narrow, by our tests."], "caution": "Some of these results are doubtful; see the notes after them.", "values": {"electron_mass_mₑ": 0.4, "electron_masses_by_direction_mₑ": {"along a": 0.38, "along b": 0.4, "along c": 0.43}, "electron_density_of_states_mass_mₑ": 0.4, "effective_density_of_conduction_states_at_300_K_per_cm3": 6.3e+18, "conduction_bottom_at": "Γ", "distance_to_the_next_conduction_band_eV": 1.3, "hole_mass_mₑ": 4.7, "hole_masses_by_direction_mₑ": {"along a": 3.5, "along b": 4.2, "along c": 9.0}, "hole_density_of_states_mass_mₑ": 7.9, "effective_density_of_valence_states_at_300_K_per_cm3": 5.6e+20, "valence_top_at": "Γ", "distance_to_the_next_valence_band_eV": 0.0}, "structure": {"cell": {"a": 11.491, "b": 11.268, "c": 10.472}, "sites": [["Ca", "4a", 0, 0.0269, 0], ["Ca", "8b", 0.1427, 0.3161, 0.0453], ["Ca", "8b", 0.1586, 0.3998, 0.4974], ["Ga", "4a", 0, 0.1996, 0.3049], ["Ga", "4a", 0, 0.4997, 0.2799], ["Ga", "8b", 0.1437, 0.1453, 0.7371], ["Ga", "8b", 0.244, 0.097, 0.2688], ["O", "4a", 0, 0.1129, 0.6724], ["O", "4a", 0, 0.2005, 0.1314], ["O", "4a", 0, 0.3534, 0.3672], ["O", "4a", 0, 0.4883, 0.1082], ["O", "8b", 0.1253, 0.1245, 0.3795], ["O", "8b", 0.1263, 0.4342, 0.8665], ["O", "8b", 0.1608, 0.1494, 0.9097], ["O", "8b", 0.2138, 0.2781, 0.6626], ["O", "8b", 0.2345, 0.028, 0.654]], "relaxed_in": "r²SCAN", "starting_structure": "a calculated one from the Materials Project"}, "ground_state": {"method": "r²SCAN", "program": "dft", "energy_above_hull_meV_per_atom": 2, "magnetic_order": "none"}, "notes_on_the_results": {"on_the_method": {"known_error": "We have no test on bands as narrow as its holes', whose masses depend strongly on the functional, and whose real carriers often hop as small polarons, while in our tests the electrons' masses of 12 semiconductors were 8% off HSE06's."}}, "run_times": {"this_property": ["r²SCAN single point with band energies, 3 runs (50 atoms, 16 k-points): from 69 s (bands at 24 k-points) to 3.8 min (bands at 128 k-points) on 16 vCPUs, summing to 6.8 min.", "r²SCAN single point with band energies (50 atoms, 16 k-points, bands at 1 k-point): 37 s on 4 vCPUs (AMD EPYC).", "r²SCAN single point with band energies, 2 runs (50 atoms, 16 k-points, bands at 320 k-points): 31 to 32 s each on one H100 GPU.", "BoltzTraP2, band interpolation and Boltzmann transport (50 atoms, 14 bands, 226 irreducible k-points): 6 s on 4 vCPUs (Intel Xeon).", "Together these used 1.9 vCPU-hours and 63 s of an H100."]}}